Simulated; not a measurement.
{"formula": "BaPd3Sn2", "space_group": "P6mm", "property": "Bader charges", "method": {"name": "r²SCAN, with Bader's analysis of the density", "program": "our DFT code", "known_error": "In our tests on over 100 crystals, our DFT code's and VASP's mean charges of an element differed by 0.01 e in the median, and by about 0.3 e at most, in perchlorates, where our DFT code's match a calculation with all the electrons."}, "notes": ["A Bader charge is not an oxidation state: in a salt it's usually smaller, and in an alloy it also counts how the atoms share the space.", "Our own script averages the atoms' charges, and gives any maximum of the density on a bond between two like atoms of a non-metal or metalloid to those atoms.", "Electrons between the atoms, as in an electride, count as an atom's unless the density has a maximum there.", "The values leave out spin–orbit coupling."], "structure": {"cell": {"a": 6.104, "c": 4.199}, "sites": [["Ba", "1a", 0, 0, 0], ["Pd", "3c", 0.5, 0, 0.3061], ["Sn", "2b", "1/3", "2/3", 0.7945]], "relaxed_in": "r²SCAN", "starting_structure": "a calculated one, made by putting other elements into a structure from the Materials Project or the Crystallography Open Database and relaxing it with the learned potential PET-OMat"}, "values": {"mean_charges_e": {"Ba": 1.28, "Pd": -0.62, "Sn": 0.29}, "mean_basin_volumes_Å3": {"Ba": 26.7, "Pd": 21.8, "Sn": 21.7}}, "ground_state": {"method": "r²SCAN", "program": "our DFT code", "energy_above_hull_meV_per_atom": 42, "magnetic_order": "none"}, "run_times": {"this_property": ["Our DFT code, r²SCAN single point with Bader charges (6 atoms, 768 k-points): 25 s on 4 vCPUs (AMD EPYC)."]}}